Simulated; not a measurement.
{"material": "amorphous Ge₃₀As₂₅Se₄₅", "nominal_atomic_percent": {"As": 25.0, "Ge": 30.0, "Se": 45.0}, "how_its_cells_were_made": "A learned potential (a NEP) cooled 6 melts of about 100 atoms (starting temperature 1200 K) at 0.7 K/ps, under 0.3 GPa, and another, PET-MAD, annealed them. VASP, in r²SCAN+rVV10 without spin, then relaxed each glass's atoms and volume at 0 K. The melts were cooled under a load, which was chosen to bring six trial glasses near their measured densities. So fast a quench leaves more disorder than a real glass has, and the composition may really crystallise or unmix.", "cell": "Number 4 of 6. One cell's values scatter about the glass's.", "atoms_in_the_cell": {"As": 26, "Ge": 31, "Se": 46}, "structure": {"method": "A learned potential's quench, last relaxed in r²SCAN+rVV10 by our DFT code.", "cubic_cell_side_angstrom": 14.241, "positions_angstrom": {"As": [[3.56, 0.37, 3.75], [10.56, 13.72, 7.24], [5.4, 12.4, 1.76], [5.19, 11.13, 12.97], [3.26, 13.65, 1.5], [10.82, 7.04, 2.83], [4.4, 11.24, 5.67], [5.4, 11.61, 7.89], [10.17, 0.37, 1.61], [11.28, 1.15, 8.98], [12.64, 12.38, 7.86], [10.81, 1.64, 13.82], [4.6, 0.35, 13.77], [13.01, 2.15, 7.46], [12.7, 3.67, 4.21], [0.7, 6.77, 2.87], [12.91, 7.0, 6.43], [5.61, 9.46, 9.19], [6.96, 2.35, 2.49], [2.23, 10.56, 1.09], [4.68, 10.13, 1.01], [9.75, 0.29, 11.98], [3.52, 10.01, 11.59], [7.74, 13.37, 4.85], [13.0, 0.62, 13.25], [2.54, 13.96, 12.52]], "Ge": [[11.63, 9.11, 6.19], [2.05, 13.47, 9.04], [8.53, 2.14, 10.87], [9.35, 4.99, 3.16], [11.26, 6.61, 12.54], [9.26, 12.71, 0.43], [13.04, 12.21, 5.43], [7.89, 9.35, 6.56], [7.6, 11.82, 6.81], [2.2, 12.02, 6.32], [12.04, 6.7, 0.68], [5.73, 3.28, 11.63], [12.48, 14.03, 2.28], [4.61, 2.5, 3.35], [3.85, 7.66, 12.42], [1.11, 2.7, 10.05], [7.19, 2.86, 4.93], [2.12, 11.53, 13.1], [2.46, 5.59, 7.07], [1.9, 4.82, 3.81], [4.49, 7.62, 7.74], [2.08, 8.06, 4.58], [7.81, 8.22, 12.81], [1.25, 8.63, 13.76], [12.73, 12.38, 13.64], [4.43, 4.76, 10.04], [12.84, 6.19, 4.07], [13.54, 4.78, 12.5], [4.39, 9.25, 4.1], [10.16, 9.57, 1.2], [5.36, 12.98, 4.16]], "Se": [[4.38, 2.75, 13.54], [3.66, 6.13, 4.79], [2.9, 3.56, 2.07], [14.08, 1.09, 1.06], [6.03, 8.0, 5.67], [4.92, 3.25, 5.58], [0.24, 0.44, 9.99], [10.61, 11.34, 13.17], [3.84, 13.45, 10.56], [8.94, 12.61, 8.62], [11.3, 4.32, 11.78], [2.37, 0.08, 6.84], [13.02, 11.81, 1.7], [7.46, 4.59, 1.73], [13.49, 7.0, 11.63], [11.84, 10.18, 8.31], [9.62, 7.94, 5.74], [11.46, 3.52, 6.27], [2.82, 6.46, 10.52], [6.35, 1.42, 10.28], [8.44, 4.83, 5.38], [8.35, 11.15, 1.92], [7.93, 4.01, 12.22], [6.07, 6.77, 12.09], [13.45, 4.78, 0.65], [0.83, 11.28, 4.58], [13.38, 8.65, 0.93], [3.21, 2.89, 8.98], [10.84, 3.2, 2.77], [8.44, 7.72, 0.74], [0.89, 7.8, 6.78], [1.18, 3.4, 12.31], [12.88, 0.19, 4.6], [9.73, 7.95, 11.36], [13.69, 3.95, 8.93], [9.56, 2.8, 8.83], [1.61, 11.18, 8.47], [7.77, 13.88, 13.19], [7.38, 10.47, 12.28], [14.14, 11.21, 12.14], [2.96, 6.88, 0.21], [7.75, 1.02, 6.36], [11.42, 10.76, 4.5], [1.2, 3.76, 5.77], [5.84, 5.59, 8.35], [7.86, 8.79, 8.84]]}}, "density": {"method": "The volume that VASP's r²SCAN+rVV10 gave after the learned potential's quench.", "known_error": "It was about 4% under the measured density in 32 chalcogenide glasses and films.", "g_per_cm3": 4.5}, "thermal_conductivity": {"method": "Calculated by the harmonic theory of Allen and Feldman, in r²SCAN+rVV10 without spin, by our plane-wave PAW DFT code. That relaxed the cell's atoms again at its volume, to 0.003 eV/Å, and found its force constants by perturbation theory, at 300 eV and Γ. They were interpolated to 4×4×4 wavevectors, with the long-ranged forces of the Born charges. A mode's diffusivity sums its couplings to the others by the heat flux, and we gave that sum's delta function a Gaussian's standard deviation of 0.43 meV, which is four spacings of the lower half of the modes. The modes have Bose–Einstein statistics, and the structure is frozen at every temperature. Anharmonicity, the long free paths of sound waves, any electrons' heat and a film's interfaces are left out.", "known_error": "It usually reads low, and it failed its check on changes. For about 35 chalcogenide glasses and films at room temperature, it gave a median of about 0.75 of the measured value, and 0.6 to 1.15 for eight in ten. Most bulk selenides read about 0.7, as did Ge₂Sb₂Te₅, the best-measured film, while one laboratory's films and two Te-rich glasses mostly read high. It followed the changes among bulk Ge–Ga–Se glasses, but among like tellurides it did worse than assuming none. Other temperatures are unchecked, and many such glasses soften or crystallise below 600 K.", "at_300_k_w_per_m_k": 0.169, "along_x_y_and_z_at_300_k_w_per_m_k": [0.207, 0.169, 0.131], "by_temperature_w_per_m_k": {"100 K": 0.151, "150 K": 0.161, "200 K": 0.165, "250 K": 0.168, "300 K": 0.169, "400 K": 0.17, "500 K": 0.171, "600 K": 0.171}}, "dielectric_response": {"method": "Perturbation theory in r²SCAN+rVV10 by our DFT code, on one shifted k-point, with the ions' part from the harmonic modes at Γ. One soft mode can dominate that part in a cell.", "known_error": "These weren't checked against measurements, and defect levels in a quenched cell's gap can inflate them. In 99 chalcogenide cells the electronic constant was a median 6% above that of a method in VASP, and the static one 9%. In this cell, the program warned that the k-points may be too few for this response.", "electronic_dielectric_constant": 9.1, "static_dielectric_constant": 12.7, "mean_born_charges_e": {"As": 0.15, "Ge": 2.12, "Se": -1.52}}, "run_times": ["r²SCAN+rVV10 relaxation, perturbation theory with a field and Allen–Feldman sums in our DFT code (103 atoms): 1,109 s on 16 vCPUs (AMD EPYC)."]}